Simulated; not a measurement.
{"material": "amorphous Sb₁₁Se₈₂S₇", "nominal_atomic_percent": {"S": 7.0, "Sb": 11.0, "Se": 82.0}, "how_its_cells_were_made": "A learned potential (a NEP) cooled 6 melts of about 100 atoms (starting temperature 1200 K) at 0.7 K/ps, under 0.3 GPa, and another, PET-MAD, annealed them. VASP, in r²SCAN+rVV10 without spin, then relaxed each glass's atoms and volume at 0 K. The melts were cooled under a load, which was chosen to bring six trial glasses near their measured densities. So fast a quench leaves more disorder than a real glass has, and the composition may really crystallise or unmix.", "cell": "Number 2 of 6. One cell's values scatter about the glass's.", "atoms_in_the_cell": {"S": 7, "Sb": 10, "Se": 80}, "structure": {"method": "A learned potential's quench, last relaxed in r²SCAN+rVV10 by our DFT code.", "cubic_cell_side_angstrom": 14.268, "positions_angstrom": {"S": [[12.81, 11.47, 0.97], [11.61, 0.71, 4.36], [10.3, 0.44, 2.88], [1.24, 1.72, 13.36], [8.35, 4.02, 10.14], [6.8, 12.12, 1.25], [7.39, 3.27, 13.49]], "Sb": [[4.98, 2.76, 0.05], [9.37, 9.12, 13.55], [2.11, 13.67, 8.88], [7.29, 13.17, 13.34], [13.79, 0.53, 12.02], [4.73, 12.71, 2.41], [14.12, 4.93, 8.34], [8.19, 13.57, 5.91], [2.51, 1.93, 11.28], [4.87, 10.26, 13.23]], "Se": [[0.38, 6.77, 10.14], [8.24, 9.58, 5.88], [1.44, 7.84, 0.06], [5.15, 2.22, 7.91], [7.4, 7.83, 4.43], [1.82, 2.38, 5.37], [14.07, 8.7, 3.23], [9.46, 9.86, 9.33], [5.63, 13.42, 5.81], [2.39, 4.12, 8.25], [13.54, 10.76, 13.29], [3.89, 8.81, 11.23], [0.16, 6.42, 6.22], [10.51, 3.71, 9.84], [10.63, 7.16, 2.93], [0.48, 13.39, 6.83], [11.01, 10.62, 7.78], [11.03, 8.46, 10.56], [0.48, 10.54, 4.5], [12.68, 6.22, 13.28], [10.75, 12.12, 12.25], [7.39, 2.37, 11.24], [12.65, 7.93, 6.68], [0.23, 2.01, 9.97], [8.21, 0.8, 3.65], [11.7, 0.67, 8.21], [13.99, 2.55, 6.09], [0.19, 5.36, 12.02], [7.87, 7.79, 0.93], [3.33, 4.38, 11.47], [11.56, 2.67, 13.47], [1.76, 4.85, 2.78], [1.92, 8.06, 2.35], [7.62, 6.15, 6.01], [4.3, 12.84, 12.65], [4.33, 10.16, 5.38], [5.02, 0.95, 4.33], [3.3, 4.7, 13.81], [7.11, 10.76, 12.03], [10.92, 11.41, 3.9], [0.46, 13.83, 2.85], [13.02, 2.91, 1.01], [9.84, 5.39, 5.88], [6.98, 11.59, 7.82], [0.91, 12.8, 11.03], [1.52, 10.04, 13.51], [1.38, 9.82, 8.14], [6.24, 6.23, 12.09], [2.29, 14.13, 5.6], [4.18, 6.43, 6.1], [9.85, 13.8, 9.18], [7.71, 1.68, 0.76], [5.91, 7.96, 10.49], [11.67, 3.58, 2.81], [11.0, 6.58, 7.61], [13.07, 13.66, 1.04], [9.72, 12.57, 0.05], [1.83, 2.58, 2.83], [5.08, 10.17, 3.14], [11.53, 12.93, 5.51], [5.43, 3.77, 2.44], [6.55, 13.26, 9.49], [4.11, 5.65, 2.64], [10.12, 0.02, 11.43], [3.15, 11.26, 8.73], [7.18, 1.09, 8.55], [11.26, 8.54, 1.11], [9.26, 7.32, 11.61], [10.65, 2.71, 7.66], [12.45, 5.74, 3.3], [3.76, 6.02, 8.37], [12.6, 11.72, 9.2], [8.52, 11.26, 4.25], [10.77, 4.87, 12.94], [3.16, 13.35, 0.38], [13.96, 9.86, 9.76], [5.64, 2.86, 5.76], [5.83, 7.41, 14.08], [1.52, 11.79, 2.74], [2.86, 8.34, 5.53]]}}, "density": {"method": "The volume that VASP's r²SCAN+rVV10 gave after the learned potential's quench.", "known_error": "It was about 4% under the measured density in 32 chalcogenide glasses and films.", "g_per_cm3": 4.44}, "thermal_conductivity": {"method": "Calculated by the harmonic theory of Allen and Feldman, in r²SCAN+rVV10 without spin, by our plane-wave PAW DFT code. That relaxed the cell's atoms again at its volume, to 0.003 eV/Å, and found its force constants by perturbation theory, at 300 eV and Γ. They were interpolated to 4×4×4 wavevectors, with the long-ranged forces of the Born charges. A mode's diffusivity sums its couplings to the others by the heat flux, and we gave that sum's delta function a Gaussian's standard deviation of 0.35 meV, which is four spacings of the lower half of the modes. The modes have Bose–Einstein statistics, and the structure is frozen at every temperature. Anharmonicity, the long free paths of sound waves, any electrons' heat and a film's interfaces are left out.", "known_error": "It usually reads low, and it failed its check on changes. For about 35 chalcogenide glasses and films at room temperature, it gave a median of about 0.75 of the measured value, and 0.6 to 1.15 for eight in ten. Most bulk selenides read about 0.7, as did Ge₂Sb₂Te₅, the best-measured film, while one laboratory's films and two Te-rich glasses mostly read high. It followed the changes among bulk Ge–Ga–Se glasses, but among like tellurides it did worse than assuming none. Other temperatures are unchecked, and many such glasses soften or crystallise below 600 K.", "at_300_k_w_per_m_k": 0.131, "along_x_y_and_z_at_300_k_w_per_m_k": [0.131, 0.129, 0.133], "by_temperature_w_per_m_k": {"100 K": 0.123, "150 K": 0.128, "200 K": 0.13, "250 K": 0.131, "300 K": 0.131, "400 K": 0.132, "500 K": 0.132, "600 K": 0.132}}, "run_times": ["r²SCAN+rVV10 relaxation, perturbation theory with a field and Allen–Feldman sums in our DFT code (97 atoms): 1,177 s on 16 vCPUs (AMD EPYC)."]}